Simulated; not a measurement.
{"formula": "OsS2", "space_group": "Pa-3", "property": "relaxed structure and ground state", "method": {"name": "optB86b-vdW", "program": "VASP 6.6.1", "in_general": "The crystal is relaxed with density functional theory in VASP, a plane-wave PAW code, using optB86b-vdW, a nonlocal van der Waals functional, with spin. DFT starts from a learned potential's guess (PET-MAD or PET-OMat) where that lies near the starting structure, and from the starting structure too where the guess goes far. A few collinear magnetic orders are tried wherever a moment survives, and the relaxation keeps the starting symmetry unless such an order lowers it. All this is at 0 K, for perfectly ordered crystals, without zero-point energy, spin–orbit coupling or a Hubbard U. VASP gives the energies, forces and stresses, and our own optimiser moves the atoms and the cell, with the stress corrected for the finite cutoff."}, "structure": {"cell": {"a": 5.65}, "sites": [["Os", "4a", 0, 0, 0], ["S", "8c", 0.3831, 0.3831, 0.3831]], "relaxed_in": "optB86b-vdW", "starting_structure": "a measured one from the Crystallography Open Database", "before_relaxation": {"space_group": "Pa-3", "cell": {"a": 5.619}, "sites": [["Os", "4a", 0, 0, 0], ["S", "8c", 0.3862, 0.3862, 0.3862]]}}, "values": {"volume_Å3_per_atom": 15.03, "density_g_per_cm3": 9.37, "formation_energy_eV_per_atom": -0.462, "band_gap_eV": 0.0, "magnetic_order": "none"}, "measured": ["Measured at an unlisted temperature: a = 5.619 Å (Stingl et al., Zeitschrift für Kristallographie, 1992; COD 9008419). The relaxed volume is 1.7% larger. In the measured cell, the relaxed fractional coordinates put every atom within 0.03 Å of its measured place."], "notes_on_the_results": {"notes": ["Relaxed OsS₂: space group Pa-3, 12 atoms in the primitive cell, 15.03 Å³ per atom, 9.37 g/cm³", "Neighbours: Os has 6 S at 2.36 Å [OsS₆ octahedron, angles 86 to 94°]. S has 1 S at 2.29 Å and 3 Os at 2.36 Å. The shortest Os–Os distance is 4.00 Å.", "Formation energy: −0.462 eV per atom, from hcp Os (space group P6_3/mmc) and orthorhombic S₈ (space group Fddd).", "Magnetism: no moments. No lower state came from starting with parallel spins.", "Band gap (optB86b-vdW): none, as the valence and conduction bands overlap, by at least 0.17 eV. The density of states at the Fermi level, averaged over about 0.1 eV, is 0.03 per eV per atom."]}, "run_times": {"this_calculation": ["VASP, optB86b-vdW single point, 4 runs (12 atoms): from 28 s (128 k-points, light settings) to 47 s (128 k-points, spin-polarised, light settings) on 16 vCPUs, summing to 2.5 min.", "The learned potential PET-OMat, finite-difference Hessian to precondition DFT's relaxation (12 atoms): 11 s on 4 vCPUs (Intel Xeon).", "VASP, optB86b-vdW relaxation (12 atoms, 108 k-points, 4 steps): 1.7 min on 16 vCPUs (Intel Xeon).", "VASP, optB86b-vdW single point with band energies (12 atoms, 250 k-points, bands at 226 k-points): 3.0 min on 16 vCPUs (Intel Xeon).", "Together these used 1.9 vCPU-hours."]}}